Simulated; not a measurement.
{"defect": "a vacancy of O", "place": "0.1 Å into the amorphous SiO₂ from interface 2, the first interface of SiO₂ with Hf₀.₅Zr₀.₅O₂", "stack": "Hf₀.₅Zr₀.₅O₂/SiO₂ on Si(001)", "series": ["the O vacancy in a stack of Hf₀.₅Zr₀.₅O₂/SiO₂ on Si(001), by its depth at interface 2, the first interface of SiO₂ with Hf₀.₅Zr₀.₅O₂"], "model": "The clean cell has 289 atoms and is 10.9 × 10.9 Å in the plane. It repeats 16 Å of Si, 6 Å of amorphous SiO₂, 10 Å of amorphous Hf₀.₅Zr₀.₅O₂ and 6 Å of amorphous SiO₂, with no vacuum. The cell is a periodic stack of 16 Å of Si(001), at its own r²SCAN lattice in the plane, and 10 Å of amorphous Hf₀.₅Zr₀.₅O₂, of about 7.5 g/cm³, with 6 Å of amorphous SiO₂ between them on each side. The channel's two faces have 24 Si–O and 4 Si–H bonds, and 2 Si–Si between their own atoms. The film has just enough oxygen to close every shell. The learned potentials NEP89 and PET-MAD melted the film and cooled it over about 160 ps, with restraints that kept the faces' chosen bonds, the layers and a small dipole, and kept it from crystallising. It was chosen from several such quenches for a clean gap and a weak field in the channel, in r²SCAN, as HfO₂/SiO₂ on Si(001), whose elements were then changed. r²SCAN made and undid 12 defects in it, to let it settle, and relaxed its atoms and its period. A real interface has many local structures, and this is only one model.", "method": "Plane-wave PAW DFT in our DFT code, with waves that fade out about a cutoff of 510 eV and end at 561, the one k-point (¼, ¼, ¼) and 0.01 eV of Gaussian smearing. The meta-GGA r²SCAN and the screened hybrid HSE06 each relaxed all the atoms, at a fixed lattice. The learned potential PET-MAD, which knows no charge, relaxed 42 starts near this site and proposed 14 forms. Rough neutral single points, and then the relaxed states' orbitals, suggested which charges could be stable with the Fermi level between about -1.6 and 2.7 eV on HSE06's scale below. No charge past ±4 was tried, nor past ±2 in a cell that differs from the clean one only by an O atom or an added H. r²SCAN relaxed the likeliest forms, and some that were built by rule, with the charge +2, +1 or 0. In each charge that it held, it also relaxed any new form among the lowest two that another learned potential found from those forms and 32 or more distortions. That search had two rounds, whose starts and forms are counted together, repeats included. The second had more and other distortions, and handed up to twice as many forms to r²SCAN. HSE06 relaxed the lowest of them and further starts, with the charge +2, +1 or 0. Each charge's lowest state was then solved again, in every functional, with a free spin and a search for lower electronic states. A charge counts only if it stays at the defect. Its periodic images are removed by this study's own solution of Komsa and Pasquarello's model, with a Gaussian charge and a fitted dipole between layers of calculated permittivity, lined up at the far atoms. As a check, HSE06 relaxed each state again in a cell of twice the area, without that search. A layer's band edges are calculated apart, in the same functional on a k-mesh, and lined up by the potential at its inner atoms. They are the bulk material's, and lack a thin layer's confinement, though a monolayer's are those of the lone sheet. A crystal's have r²SCAN's shift from spin–orbit coupling, which nothing else has, and a glass's lie in the tails of its bands. No energy has vibrations or temperature.", "known_errors": "Against 10 measured levels of dangling bonds at Si and SiC under SiO₂, HSE06 was 0.58 eV off on average (28% of the gap). That failed our check, as it did no better between like cases than predicting no change. On Si its +1/0 levels were on average 0.31 eV too low (28%), and its 0/−1 levels 0.13 eV too high (12%). On SiC those of a C adatom over a second-layer C, which may not be the measured centre, were 2.01 eV too high (62%). Against 46 measured levels of main-group defects in bulk crystals, placed in the middle of such stacks' channels, HSE06 gave a value for 43, and was 0.13 eV off on average (7% of the gap). That missed our marks, but beat predicting no change between like cases. Against 24 measured levels of transition metals placed likewise, HSE06 was 0.18 eV off on average (13% of the gap). That passed our check. Against 9 measured levels in insulators, which are less surely assigned, HSE06 gave a value for 7, and was 0.54 eV off on average (8% of the insulator's calculated gap), mostly too low. That missed our marks, but beat predicting no change between like cases. Against 36 measured valence offsets at insulators, HSE06 was 0.73 eV off on average (36% of their size), mostly too low. That missed our marks, but beat predicting no change between like cases. HSE06's isotropic hyperfine couplings were a median of 22% from 9 measured ones. That missed our marks, but beat predicting no change between like cases. This stack's HSE06 barrier for holes from Si into amorphous SiO₂, as a mean over its interfaces, is 0.60 eV (13%) under the median of 4 laboratories' measurements. This stack's HSE06 barrier for electrons from the valence edge of Si into amorphous SiO₂, as a mean over its interfaces, is 0.63 eV (15%) under the median of 2 laboratories' measurements. A 4×4 k-mesh moved r²SCAN's formation energies of seven defects by up to 0.03 eV (about 1%) in a stack on Si that is 12 Å wide, and a Si vacancy's by 0.18 eV (about 5%) in one of 11 Å. The search for forms had one round unless the method says two, and it can miss a lower one, above all in a glass. After one round, a harder search put some charge over 0.1 eV lower in r²SCAN in 18 of 70 random defects, by 0.55 eV on average (19% of those formation energies) and up to 1.3. After two, a third round did so in 8 of 50 others, by 0.47 eV on average (23% of those formation energies) and up to 1.0. A state with fewer than two unpaired electrons had our DFT code's light search for lower electronic states, and its standard one lowered none of 180 such states. In 139 defects, VASP's r²SCAN levels on the same structures differed by 0.02 eV on average (0.8% of the first layer's HSE06 gap).", "notes": ["In a cell of twice the area, charge +2 relaxed to other bonds, which is part of its change there.", "The defect may have further levels in its own layer's wider gap, since a charge whose orbital lies in the bands of Si can't be kept on it here."], "conventions": "Edges, levels and orbitals count from each functional's own valence edge of Si, where that layer comes nearest to the defect. A formation energy has the Fermi level there, and exchanges atoms with O₂ molecules. Atoms keep their numbers in the clean stack. The near atoms' places count from the defect's centre, with z across the layers. Each is at its periodic image nearest that, so a bond may cross the cell's edge. An IAO charge is an atom's charge in our DFT code's intrinsic atomic orbitals. A distortion includes any shift of whole layers against each other, which so small a cell can exaggerate.", "the_site_in_the_clean_stack_in_HSE06": {"atoms": [{"atom": "O259", "bonds_angstrom": ["Si 1.656", "Zr 2.087", "Hf 2.272"], "bond_angles_degrees": [95.9, 115.5, 147.4], "iao_charge": -0.86}], "distances_between_its_neighbours_angstrom": [2.95, 3.59, 3.69]}, "band_edges_eV": {"HSE06": {"Si": {"valence": 0.0, "conduction": 1.13}, "amorphous SiO₂": {"valence": -3.48, "conduction": 3.99}, "amorphous Hf₀.₅Zr₀.₅O₂": {"valence": -3.1, "conduction": 2.2}}, "HISS": {"Si": {"valence": 0.0, "conduction": 1.41}, "amorphous SiO₂": {"valence": -4.0, "conduction": 4.54}, "amorphous Hf₀.₅Zr₀.₅O₂": {"valence": -3.53, "conduction": 2.57}}, "TASK": {"Si": {"valence": 0.0, "conduction": 1.0}, "amorphous SiO₂": {"valence": -3.23, "conduction": 5.26}, "amorphous Hf₀.₅Zr₀.₅O₂": {"valence": -2.84, "conduction": 2.16}}, "r²SCAN": {"Si": {"valence": 0.0, "conduction": 0.76}, "amorphous SiO₂": {"valence": -2.89, "conduction": 3.48}, "amorphous Hf₀.₅Zr₀.₅O₂": {"valence": -2.63, "conduction": 1.59}}, "G₀W₀ from HSE06, in the bulk crystal, on HSE06's scale, with no like correction to the defect's levels": {"known_error": "G₀W₀'s edges aren't shown to be better than the hybrids'. It has no vertex terms or vibrations, its gap of Si is 1.41 eV, or 26% over the 1.12 measured at room temperature, and a start from r²SCAN made seven crystals' gaps 6 to 15% narrower.", "Si": {"valence": -0.55, "conduction": 0.86}}}, "lowest held charges as the Fermi level rises through the gap of Si": {"HSE06": ["+2", "+1", "0"], "HISS": ["+2", "+1", "0"], "TASK": ["+2", "+1"], "r²SCAN": ["+2", "+1", "0"]}, "charge_transition_levels": [{"charges": "+2/+1", "eV": {"HSE06": 0.99, "HISS": 1.06, "TASK": 0.87, "r²SCAN": 0.67}, "against Si": {"in the gap": ["HSE06", "HISS", "TASK", "r²SCAN"]}, "in_HSE06": {"both_charges_can_be_the_lowest": true, "mass_weighted_distortion_angstrom_root_u": 11.2, "note": "The two charges differ in their bonds, so the distortion and any relaxation energy include that rebonding, which may have a barrier.", "from the edges of Si, eV": {"over_valence": 0.99, "under_conduction": 0.14}, "from the edges of amorphous SiO₂, eV": {"over_valence": 4.47, "under_conduction": 3.0}, "from the edges of amorphous Hf₀.₅Zr₀.₅O₂, eV": {"over_valence": 4.09, "under_conduction": 1.22}, "eV in a cell of twice the area": 0.93}}, {"charges": "+1/0", "eV": {"HSE06": 1.02, "HISS": 1.31, "TASK": 1.06, "r²SCAN": 0.74}, "against Si": {"in the gap": ["HSE06", "HISS", "r²SCAN"], "over the conduction edge": ["TASK"]}, "in_HSE06": {"both_charges_can_be_the_lowest": true, "mass_weighted_distortion_angstrom_root_u": 13.4, "note": "The two charges differ in their bonds, so the distortion and any relaxation energy include that rebonding, which may have a barrier.", "from the edges of Si, eV": {"over_valence": 1.02, "under_conduction": 0.11}, "from the edges of amorphous SiO₂, eV": {"over_valence": 4.5, "under_conduction": 2.97}, "from the edges of amorphous Hf₀.₅Zr₀.₅O₂, eV": {"over_valence": 4.12, "under_conduction": 1.19}, "eV in a cell of twice the area": 1.02}}], "U = E(q+1) + E(q−1) − 2E(q), in eV, by q": {"+1": {"HSE06": 0.03, "HISS": 0.25, "TASK": 0.19, "r²SCAN": 0.08}}, "charge_states": [{"charge": "+2", "formation_energy_eV": {"HSE06": 4.2, "HISS": 4.29, "r²SCAN": 4.95}, "in_HSE06": {"net_spin_moment_mu_B": 0, "atoms": [{"atom": "Si189", "bonds_angstrom": {"O156": 1.577, "O121": 1.587, "O262": 1.593, "O163": 1.73}, "bond_angles_degrees": [95.6, 103.8, 111.2, 111.6, 113.2, 120.1], "iao_charge": 1.8, "iao_charge_in_the_clean_stack": 1.79}, {"atom": "Zr260", "bonds_angstrom": {"O221": 1.884, "O183": 2.022, "O190": 2.03, "O249": 2.075, "O158": 2.256}, "iao_charge": 1.69, "iao_charge_in_the_clean_stack": 1.68}, {"atom": "Hf253", "bonds_angstrom": {"O197": 1.983, "O121": 2.0, "O231": 2.065, "O195": 2.073, "O179": 2.092, "O244": 2.768}, "iao_charge": 1.56, "iao_charge_in_the_clean_stack": 1.56}, {"atom": "O121", "bonds_angstrom": {"Si189": 1.587, "Hf253": 2.0}, "bond_angles_degrees": [156.7], "iao_charge": -0.86, "iao_charge_in_the_clean_stack": -0.86}, {"atom": "Zr216", "bonds_angstrom": {"O256": 1.933, "O284": 1.972, "O264": 1.995, "O163": 2.177, "O197": 2.185}, "iao_charge": 1.66, "iao_charge_in_the_clean_stack": 1.68}, {"atom": "Zr136", "bonds_angstrom": {"O226": 1.953, "O124": 2.012, "O167": 2.031, "O288": 2.073, "O238": 2.138}, "iao_charge": 1.61, "iao_charge_in_the_clean_stack": 1.62}, {"atom": "O165", "bonds_angstrom": {"Zr148": 2.046, "Zr168": 2.154, "Zr274": 2.371}, "bond_angles_degrees": [104.1, 109.5, 113.9], "iao_charge": -0.82, "iao_charge_in_the_clean_stack": -0.82}], "distances_across_the_defect_angstrom": {"Si189–Hf253": 3.51, "Zr260–Hf253": 4.17, "Si189–Zr260": 4.87}, "new_bonds_angstrom": {"O163–Si189": 1.73, "O165–Zr274": 2.37, "O244–Hf253": 2.77}, "broken_bonds_angstrom": {"O121–Zr216": 3.39, "Zr136–O165": 2.88}, "largest_move_of_a_host_atom_angstrom": {"within 5 Å": 1.24, "beyond": 0.55}, "localised_orbitals": [{"eV": 1.96, "spin": "both", "filling": 0.0, "share_on_the_near_atoms": 0.35, "largest_shares": {"Zr260": 0.21, "Zr174": 0.09, "Zr230": 0.05}}], "included_correction_for_periodic_images_eV": -0.42, "near_atoms_angstrom": {"O121": [0.12, -1.26, 0.36], "Si189": [0.15, -2.19, -0.92], "Hf253": [0.31, -0.79, 2.29], "Zr260": [-0.26, 2.59, -0.08], "O195": [-1.67, -0.22, 2.09], "O221": [0.69, 2.1, -1.63], "O156": [1.32, -1.8, -1.9], "O231": [2.31, -0.59, 1.8], "O183": [1.24, 2.41, 1.27], "O164": [-2.94, -1.27, -0.23], "O262": [-1.2, -2.48, -1.72], "O190": [-2.2, 2.54, -0.69], "O158": [-1.18, 2.63, 1.98], "O179": [0.96, 0.84, 3.44], "O237": [-0.85, 1.1, -3.4], "Si138": [-2.71, -1.85, -1.71], "O163": [0.3, -3.79, -0.27], "O132": [3.74, 0.79, 0.39], "O197": [0.55, -2.69, 2.81], "Zr216": [1.55, -4.12, 1.49], "O249": [-0.55, 4.62, 0.19], "O256": [3.29, -3.28, 1.56], "O244": [-0.13, -0.91, 5.02], "O264": [2.28, 5.34, 0.31], "O284": [1.4, 5.4, 2.89], "Zr274": [5.47, -0.12, 4.11], "O167": [3.17, 1.36, 6.46], "Zr168": [-3.56, 2.46, 5.98], "O238": [4.62, 3.68, 4.67], "O165": [-5.01, 0.89, 6.21], "O124": [2.76, 4.53, 6.23], "Zr136": [4.14, 3.13, 6.68], "Zr148": [-4.37, -0.66, 7.39], "O288": [-4.84, 3.88, 7.01], "O226": [3.81, 2.62, 8.54]}}, "change of HSE06's formation energy in a cell of twice the area, eV": 0.04, "higher_forms_without_the_electronic_search": {"r²SCAN": [{"eV_higher": 0.05, "net_spin_moment_mu_B": 0, "new_bonds_angstrom": {"O163–Si189": 1.7, "O244–Hf253": 2.43, "O261–Hf268": 2.31}}]}}, {"charge": "+1", "formation_energy_eV": {"HSE06": 5.18, "HISS": 5.36, "r²SCAN": 5.61}, "in_HSE06": {"net_spin_moment_mu_B": 1, "atoms": [{"atom": "Si189", "bonds_angstrom": {"O262": 1.577, "O156": 1.583, "O121": 1.608, "O163": 1.687}, "bond_angles_degrees": [92.9, 101.8, 109.5, 110.6, 118.1, 123.2], "iao_charge": 1.8, "iao_charge_in_the_clean_stack": 1.79}, {"atom": "Zr260", "bonds_angstrom": {"O221": 1.907, "O190": 2.054, "O183": 2.06, "O249": 2.233, "O158": 2.291}, "iao_charge": 1.46, "iao_charge_in_the_clean_stack": 1.68}, {"atom": "Hf253", "bonds_angstrom": {"O197": 2.028, "O195": 2.045, "O231": 2.063, "O179": 2.073, "O121": 2.093}, "iao_charge": 1.42, "iao_charge_in_the_clean_stack": 1.56}], "distances_across_the_defect_angstrom": {"Si189–Hf253": 3.64, "Zr260–Hf253": 3.68, "Si189–Zr260": 4.85}, "new_bonds_angstrom": {"O163–Si189": 1.69}, "largest_move_of_a_host_atom_angstrom": {"within 5 Å": 1.19, "beyond": 0.34}, "hirshfeld_spins": {"Zr260": 0.45, "Hf253": 0.28}, "hyperfine_couplings_MHz": [{"atom": "Zr260", "isotope": "Zr-91", "isotropic": -304.3, "principal_values": [-338.5, -289.1, -285.3]}, {"atom": "Hf253", "isotope": "Hf-177", "isotropic": 181.4, "principal_values": [170.1, 171.4, 202.6]}, {"atom": "O195", "isotope": "O-17", "isotropic": -21.5, "principal_values": [-27.6, -18.7, -18.1]}, {"atom": "O231", "isotope": "O-17", "isotropic": -7.4, "principal_values": [-12.9, -4.7, -4.5]}], "localised_orbitals": [{"eV": -0.18, "spin": "up", "filling": 1.0, "share_on_the_near_atoms": 0.89, "largest_shares": {"Zr260": 0.39, "Hf253": 0.22, "O195": 0.07, "O183": 0.06}}, {"eV": 1.91, "spin": "down", "filling": 0.0, "share_on_the_near_atoms": 0.35, "largest_shares": {"Zr260": 0.12, "Zr174": 0.1, "Hf253": 0.1, "Zr274": 0.06}}], "included_correction_for_periodic_images_eV": -0.07, "near_atoms_angstrom": {"O121": [0.43, -2.02, 0.49], "Zr260": [-0.28, 2.18, 0.02], "Hf253": [0.33, -0.75, 2.15], "O195": [-1.66, -0.28, 2.04], "O221": [0.68, 2.01, -1.62], "Si189": [0.24, -2.53, -1.02], "O231": [2.34, -0.56, 1.75], "O156": [1.34, -1.9, -1.97], "O164": [-2.86, -1.31, -0.24], "O183": [1.29, 2.6, 1.28], "O190": [-2.21, 2.32, -0.68], "O262": [-1.16, -2.53, -1.76], "O158": [-1.17, 2.62, 2.09], "O179": [0.96, 0.78, 3.4], "O237": [-0.84, 0.99, -3.41], "Si138": [-2.67, -1.94, -1.71], "O132": [3.72, 0.82, 0.34], "O197": [0.65, -2.6, 2.93], "O163": [0.39, -4.15, -0.58], "O249": [-0.6, 4.38, 0.21]}}, "change of HSE06's formation energy in a cell of twice the area, eV": -0.02}, {"charge": "0", "formation_energy_eV": {"HSE06": 6.2, "HISS": 6.67, "r²SCAN": 6.35}, "in_HSE06": {"net_spin_moment_mu_B": 0, "atoms": [{"atom": "Si189", "bonds_angstrom": {"O156": 1.63, "O262": 1.645, "O121": 1.67, "Zr260": 3.159}, "bond_angles_degrees": [103.1, 104.1, 105.6, 106.8, 115.4, 120.5], "iao_charge": 1.11, "iao_charge_in_the_clean_stack": 1.79}, {"atom": "Zr260", "bonds_angstrom": {"O221": 1.904, "O190": 2.025, "O183": 2.064, "O249": 2.25, "O158": 2.343, "Si189": 3.159}, "iao_charge": 1.53, "iao_charge_in_the_clean_stack": 1.68}, {"atom": "Hf253", "bonds_angstrom": {"O197": 1.967, "O121": 2.062, "O231": 2.067, "O195": 2.068, "O179": 2.09}, "iao_charge": 1.47, "iao_charge_in_the_clean_stack": 1.56}], "distances_across_the_defect_angstrom": {"Si189–Hf253": 2.96, "Si189–Zr260": 3.16, "Zr260–Hf253": 3.71}, "new_bonds_angstrom": {"Si189–Zr260": 3.16}, "largest_move_of_a_host_atom_angstrom": {"within 5 Å": 0.32, "beyond": 0.12}, "localised_orbitals": [{"eV": -1.38, "spin": "both", "filling": 1.0, "share_on_the_near_atoms": 0.85, "largest_shares": {"Si189": 0.37, "Zr260": 0.14, "O121": 0.08, "O262": 0.07}}], "included_correction_for_periodic_images_eV": 0.0, "near_atoms_angstrom": {"Si189": [0.24, -1.09, -0.74], "Zr260": [-0.35, 1.93, -0.05], "O121": [0.84, -2.01, 0.52], "Hf253": [0.42, -0.9, 2.21], "O156": [1.4, -1.06, -1.89], "O195": [-1.57, -0.39, 2.05], "O262": [-0.92, -2.04, -1.41], "O221": [0.64, 2.22, -1.66], "O183": [1.21, 2.27, 1.26], "O231": [2.44, -0.61, 1.88], "O190": [-2.24, 2.1, -0.76], "O164": [-3.03, -1.14, -0.27], "O158": [-1.18, 2.47, 2.07], "Si138": [-2.51, -1.83, -1.63], "O179": [1.01, 0.67, 3.46], "O237": [-0.85, 1.05, -3.43], "O132": [3.69, 0.75, 0.33], "O197": [0.64, -2.71, 2.93], "O249": [-0.68, 4.15, 0.19]}}, "change of HSE06's formation energy in a cell of twice the area, eV": -0.01, "higher_forms_without_the_electronic_search": {"r²SCAN": [{"eV_higher": 0.28, "net_spin_moment_mu_B": 0, "new_bonds_angstrom": {"O163–Si189": 1.68}}]}}], "to_add_to_HSE06's_formation_energies_eV": {"with O from amorphous SiO₂ that is in equilibrium with the element Si": -4.29}, "agreement_of_the_functionals": {"formation_energies_of_one_sign": "3 of 3"}, "run_times": ["r²SCAN relaxation in our DFT code, 14 runs (288 to 289 atoms): 153 to 1,169 s each on 16 vCPUs (AMD EPYC, AMD EPYC 9755, Intel Xeon, Intel Xeon 6975P-C).", "search of the defect's forms with the learned potential PET-MAD, 2 runs (288 atoms): 465 to 510 s each on 16 vCPUs (AMD EPYC).", "r²SCAN single point with a search for lower states in our DFT code, 4 runs (288 to 289 atoms): 189 to 635 s each on 32 vCPUs (AMD EPYC, AMD EPYC 9755, Intel Xeon).", "r²SCAN rough single points on the proposed forms in our DFT code, 2 runs (288 atoms): 281 to 352 s each on 16 vCPUs (Intel Xeon).", "relaxations with a learned potential, and not DFT, 6 runs (288 atoms): 4 to 19 s each on one shared H100.", "HSE06 relaxation in our DFT code, 5 runs (288 to 289 atoms): 459 to 1,288 s each on 32 vCPUs (AMD EPYC, Intel Xeon).", "HSE06 single point with a search for lower states in our DFT code, 4 runs (288 to 289 atoms): 1,316 to 3,782 s each on 32 vCPUs (AMD EPYC, Intel Xeon).", "HISS single point with a search for lower states in our DFT code, 3 runs (288 atoms): 77 to 93 s each on one H100.", "HISS single point with a search for lower states in our DFT code (289 atoms): 1,552 s on 32 vCPUs (AMD EPYC).", "TASK single point with a search for lower states in our DFT code, 3 runs (288 atoms): 19 to 32 s each on one H100.", "TASK single point with a search for lower states in our DFT code (289 atoms): 173 s on 32 vCPUs (AMD EPYC).", "r²SCAN relaxation in our DFT code (289 atoms): 17 s on one H100.", "HSE06 relaxation in our DFT code (578 atoms): 70 s on one H200.", "HSE06 relaxation in our DFT code, 3 runs (577 atoms): 62 to 153 s each on one H100."]}